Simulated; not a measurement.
{"formula": "CaMg14Si", "space_group": "Amm2", "property": "electric field gradients and quadrupole couplings", "method": {"name": "r²SCAN", "program": "dft", "known_error": "In our tests on 74 crystals, 83 quadrupole couplings of various elements lay typically 10% from the measured ones, and within 25% four times in five, though small ones can be far off."}, "notes": ["The gradients are for atoms at rest. Vzz is the tensor's principal value of largest size. A coupling is the size of eQVzz/h, for the isotope's tabulated quadrupole moment Q (Stone, IAEA, INDC(NDS)-0833, 2021). A site's number counts its element's sites in the structure's order."], "caution": "Some of these results are doubtful; see the notes after them.", "values": {"sites": {"Ca": {"Vzz_1e21_V_per_m2": 0.94, "asymmetry": 0.88, "isotope": "43Ca", "quadrupole_coupling_size_MHz": 0.924, "highest_NQR_line_MHz": 0.182}, "Mg1": {"Vzz_1e21_V_per_m2": 0.38, "asymmetry": 0.3, "Vzz_axis": "along a", "isotope": "25Mg", "quadrupole_coupling_size_MHz": 1.81, "highest_NQR_line_MHz": 0.534}, "Mg2": {"Vzz_1e21_V_per_m2": 0.26, "asymmetry": 0.8, "Vzz_axis": "along c", "isotope": "25Mg", "quadrupole_coupling_size_MHz": 1.27, "highest_NQR_line_MHz": 0.348}, "Mg3": {"Vzz_1e21_V_per_m2": 0.23, "asymmetry": 0.99, "isotope": "25Mg", "quadrupole_coupling_size_MHz": 1.13, "highest_NQR_line_MHz": 0.3}, "Mg4": {"Vzz_1e21_V_per_m2": 0.11, "asymmetry": 0.97, "isotope": "25Mg", "quadrupole_coupling_size_MHz": 0.506, "highest_NQR_line_MHz": 0.135}, "Mg5": {"Vzz_1e21_V_per_m2": -0.53, "asymmetry": 0.97, "isotope": "25Mg", "quadrupole_coupling_size_MHz": 2.54, "highest_NQR_line_MHz": 0.674}, "Mg6": {"Vzz_1e21_V_per_m2": 0.2, "asymmetry": 0.98, "isotope": "25Mg", "quadrupole_coupling_size_MHz": 0.961, "highest_NQR_line_MHz": 0.255}, "Mg7": {"Vzz_1e21_V_per_m2": -0.36, "asymmetry": 0.73, "Vzz_axis": "at 27° to its shortest bond (to Mg)", "isotope": "25Mg", "quadrupole_coupling_size_MHz": 1.72, "highest_NQR_line_MHz": 0.475}, "Si": {"Vzz_1e21_V_per_m2": -3.67, "asymmetry": 0.59}}}, "structure": {"cell": {"a": 10.306, "b": 6.22, "c": 11.346}, "sites": [["Ca", "2a", 0, 0, 0], ["Mg", "2b", 0.5, 0, 0.0115], ["Mg", "2b", 0.5, 0, 0.5077], ["Mg", "4c", 0.229, 0, 0.3556], ["Mg", "4c", 0.2602, 0, 0.8445], ["Mg", "4d", 0, 0.2415, 0.748], ["Mg", "4e", 0.5, 0.2447, 0.2606], ["Mg", "8f", 0.253, 0.2482, 0.5999], ["Si", "2a", 0, 0, 0.5258]], "relaxed_in": "r²SCAN", "starting_structure": "a calculated one from the Alexandria database"}, "ground_state": {"method": "r²SCAN", "program": "dft", "energy_above_hull_meV_per_atom": 107, "magnetic_order": "none"}, "notes_on_the_results": {"notes": ["At Mg1, a coarser mesh of k-points changes the gradient by 20%.", "At Mg2, a coarser mesh of k-points changes the gradient by 22%.", "At Mg3, a coarser mesh of k-points changes the gradient by 12%.", "At Mg4, a coarser mesh of k-points changes the gradient by 23%.", "At Mg6, a coarser mesh of k-points changes the gradient by 22%.", "At Mg7, a coarser mesh of k-points changes the gradient by 9%.", "At Ca and Si, a coarser mesh of k-points may change the gradient by up to a quarter, or by 0.04 × 10²¹ V/m² where it is small.", "Where the asymmetry is near 1, Vzz's sign and axis say little.", "The remaining notes are on the crystal's structure and ground state.", "Learned potentials relaxed some other structures of this formula and put them higher, and DFT didn't calculate them, so one may still be lower."]}, "run_times": {"this_property": ["r²SCAN single point with electric field gradients, 2 runs (16 atoms): 7 s (256 k-points) and 17 s (600 k-points) on 16 vCPUs (AMD EPYC)."]}}